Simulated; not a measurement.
{"formula": "CaCo3V4O12", "space_group": "P1", "property": "a calculation that gave no result", "of": {"calculation": "magnetocrystalline anisotropy", "settings": {"functional": "r2SCAN", "self-consistent": false}}, "method": {"name": "magnetocrystalline anisotropy, for the crystal as relaxed in r²SCAN+U (U = 2.3 eV on Co and 1 eV on V)", "program": "dft"}, "notes": ["The remaining notes are on the crystal's structure and ground state.", "In our tests on oxides, the gap in r²SCAN with a U missed measured ones by 0.5 eV on average, and was about as often too wide as too narrow.", "r²SCAN+U can choose the wrong magnetic order, or give one to a crystal that really has none.", "With a U, an order of the d orbitals can distort a crystal far more than it really does."], "caution": "The crystal's structure or ground state is in some doubt; see the notes after the results.", "structure": {"cell": {"a": 6.353, "b": 6.369, "c": 6.372, "alpha": 109.49, "beta": 109.49, "gamma": 109.25}, "sites": [["Ca", "1a", 0, 0, 0], ["Co", "1a", 0.4522, 0.5022, 0.9561], ["Co", "1a", 0.4961, 0.9592, 0.4531], ["Co", "1a", 0.9979, 0.4905, 0.4939], ["V", "1a", 0.4949, 0.0033, 0.9861], ["V", "1a", 0.5013, 0.4999, 0.491], ["V", "1a", 0.9801, 0.4861, 0.9834], ["V", "1a", 0.9968, 0.9899, 0.4912], ["O", "1a", 0.1049, 0.8163, 0.3046], ["O", "1a", 0.1885, 0.6851, 0.8757], ["O", "1a", 0.2047, 0.3054, 0.4995], ["O", "1a", 0.295, 0.4993, 0.1893], ["O", "1a", 0.297, 0.1155, 0.8239], ["O", "1a", 0.4763, 0.1795, 0.2919], ["O", "1a", 0.5165, 0.8148, 0.6978], ["O", "1a", 0.6909, 0.8859, 0.1879], ["O", "1a", 0.7114, 0.5189, 0.8253], ["O", "1a", 0.8069, 0.6908, 0.5175], ["O", "1a", 0.8219, 0.2909, 0.1147], ["O", "1a", 0.8874, 0.1764, 0.6919]], "relaxed_in": "r²SCAN+U (U = 2.3 eV on Co and 1 eV on V)", "starting_structure": "a measured one from the Crystallography Open Database"}, "ground_state": {"method": "r²SCAN+U", "program": "dft", "energy_above_hull_meV_per_atom": 57, "magnetic_order": "antiferromagnetic", "kind_of_order_is_decided_in_this_method": false}, "notes_on_the_results": {"notes": ["The anisotropy is not settled, since the spins' response to spin–orbit coupling comes out unstable. An unstable response may be the method's fault, or the calculated collinear order may be no minimum.", "The remaining notes are on the crystal's structure and ground state.", "The crystal's relaxation began in space group Im-3 with 20 atoms in the primitive cell, and didn't keep that symmetry.", "The magnetic order is undecided, since the lowest states are too close to rank with confidence.", "The pattern of the opposed spins is in doubt, since the order that was lowest in rougher runs seems to lack a change of structure by which the ground state gained. The gap depends on the order: in r²SCAN+U and on the same k-points, another state, with a net moment of 7.0 μB per formula unit, has a gap that is 0.25 eV narrower."]}, "run_times": {"this_calculation": ["r²SCAN single point with force-theorem magnetic anisotropy, stopped by an error, 3 runs (40 atoms, 48 k-points, spin-polarised): 7.3 to 16 min each on 16 vCPUs (AMD EPYC), summing to 32 min."]}}